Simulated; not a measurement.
{"formula": "Ba3Ti2O7", "space_group": "Fmm2", "property": "lattice thermal conductivity", "of": {"temperature_K": 300}, "method": {"name": "the phonons' Boltzmann equation with three-phonon, four-phonon and isotope scattering, and wave-like tunnelling between branches, on forces from r²SCAN", "program": "The DFT code, phono3py 4.13 and FourPhonon 1.3, with our own scripts for the force constants", "known_error": "In our test of r²SCAN near 300 K on 44 crystals that are bonded in three dimensions, it lay typically 13% above single crystals' measured values and 50% above polycrystals', and one in ten was off by a factor of 2."}, "notes": ["The crystal is taken as perfectly ordered, and any mixing of its elements on one kind of site, as in a solid solution, would usually lower the conductivity, and greatly if their masses differ widely.", "The conductivity is a mean over directions, for the perfect lattice as it is at 0 K, whether or not that survives to this temperature.", "The force constants were fitted to the forces in 118 randomly displaced supercells, with Born charges found by perturbation theory with r²SCAN.", "The strongest bonds set the cubic forces' share, which says little of a loosely held atom.", "The carriers' medians are weighted by the heat that each mode carries, and that of the free path needn't be the product of the other two. These medians follow whichever modes still carry the heat, so more scattering can raise them.", "Branches are counted from the lowest at each wavevector.", "The phonons' mesh has 588 wavevectors, and a listed mode's share of the heat is that of all its equivalent wavevectors together. The modes nearest Γ also stand for the longer waves that the mesh misses, so their shares, and those of the lowest frequencies, depend on the mesh.", "Tunnelling between branches is in the conductivity, and is left out of the shares of the heat and of the medians.", "The grains' walls are taken to scatter every phonon. The values by axis within one grain have the bulk crystal's tunnelling.", "An element's sites are numbered in the order in which the structure lists them.", "Wavevectors q are in the reciprocal axes of the conventional cell.", "The remaining notes are on the crystal's structure and ground state.", "The gap in r²SCAN is typically 20 to 30% too narrow, by our tests."], "structure": {"cell": {"a": 5.697, "b": 21.234, "c": 5.714}, "sites": [["Ba", "4a", 0, 0, 0], ["Ba", "8c", 0, 0.1835, 0.0014], ["Ti", "8c", 0, 0.095, 0.4882], ["O", "4a", 0, 0, 0.5147], ["O", "8c", 0, 0.1861, 0.5142], ["O", "16e", 0.245, 0.0945, 0.2659]], "relaxed_in": "r²SCAN", "starting_structure": "a calculated one from the Materials Project"}, "values": {"conductivity_W_per_m_K": 4.1, "conductivity_by_axis_W_per_m_K": {"a": 5.0, "b": 2.8, "c": 4.4}, "isotopically_pure_conductivity_W_per_m_K": 4.1, "conductivity_in_100_nm_grains_W_per_m_K": 2.9, "conductivity_by_axis_within_one_100_nm_grain_W_per_m_K": {"a": 3.6, "b": 1.6, "c": 3.3}, "frequency_below_which_heat_is_carried_in_100_nm_grains_cm-1": {"50%": 68, "90%": 318}, "percent_of_heat_by_the_lowest_three_branches_in_100_nm_grains": 61, "lattice_thermal_diffusivity_mm2_per_s": 1.7, "isochoric_heat_capacity_MJ_per_m3_K": 2.37, "heat_carriers": {"median_free_path_nm": 41, "median_speed_km_per_s": 2.9, "median_lifetime_ps": 12, "percent_of_heat_capacity_that_carries_half_the_heat": 0.54}, "frequency_below_which_heat_is_carried_cm-1": {"50%": 55, "90%": 242}, "percent_of_heat_by_frequency_cm-1": {"0 to 50": 39, "50 to 100": 40, "100 to 150": 7, "150 to 200": 2, "200 to 250": 3, "250 to 300": 2, "300 to 350": 2, "350 to 400": 3, "over 400": 2}, "percent_of_heat_by_branch": {"1": 22, "2": 31, "3": 21, "4": 3, "5": 3, "6": 2, "7 to 36": 19}, "modes_that_carry_the_most_heat": [{"branch": 2, "at": "q = (1/7, 0, 0)", "equivalent_wavevectors": 2, "frequency_cm-1": 27, "speed_km_per_s": 3.4, "lifetime_ps": 62, "percent_of_heat": 3.5}, {"branch": 3, "at": "q = (0, 1/3, 1/7)", "equivalent_wavevectors": 4, "frequency_cm-1": 56, "speed_km_per_s": 5.1, "lifetime_ps": 17, "percent_of_heat": 3.4}, {"branch": 1, "at": "q = (1/7, 0, 1/7)", "equivalent_wavevectors": 4, "frequency_cm-1": 38, "speed_km_per_s": 3.5, "lifetime_ps": 35, "percent_of_heat": 3.3}, {"branch": 3, "at": "q = (1/7, 1/3, 0)", "equivalent_wavevectors": 4, "frequency_cm-1": 55, "speed_km_per_s": 5.1, "lifetime_ps": 16, "percent_of_heat": 3.3}, {"branch": 2, "at": "q = (0, 1/3, 0)", "equivalent_wavevectors": 2, "frequency_cm-1": 15, "speed_km_per_s": 2.8, "lifetime_ps": 170, "percent_of_heat": 3.3}, {"branch": 2, "at": "q = (1/7, 1/3, 1/7)", "equivalent_wavevectors": 8, "frequency_cm-1": 47, "speed_km_per_s": 3.3, "lifetime_ps": 22, "percent_of_heat": 3.2}, {"branch": 1, "at": "q = (0, 1/3, 0)", "equivalent_wavevectors": 2, "frequency_cm-1": 14, "speed_km_per_s": 2.6, "lifetime_ps": 180, "percent_of_heat": 3.2}, {"branch": 3, "at": "q = (0, 1/3, 0)", "equivalent_wavevectors": 2, "frequency_cm-1": 31, "speed_km_per_s": 5.7, "lifetime_ps": 33, "percent_of_heat": 2.7}], "heat_capacity_weighted_anharmonic_linewidth_percent_of_frequency": 3.7, "cubic_forces_at_classical_thermal_displacements_percent_of_harmonic": 14, "four_phonon_percent_of_heat_carrying_phonons_scattering": 6, "tunnelling_percent_of_conductivity": 11}, "ground_state": {"method": "r²SCAN", "program": "dft", "energy_above_hull_meV_per_atom": 5, "magnetic_order": "none"}, "notes_on_the_results": {"notes": ["The conductivity would be 6% higher without four-phonon scattering, and 1% lower in the relaxation-time approximation.", "Our own correction for the longest sound waves, which phono3py's mesh samples poorly, gives 13% of the conductivity.", "Tunnelling isn't calculated again for the mean values without four-phonon scattering, with one isotope of each element and in grains, but is held at 0.46 W/(m K).", "By the fitted force constants, the lowest optical mode at Γ is 79 cm⁻¹, with 84% of its kinetic energy on Ba (84% on Ba2); and the lowest mode of the waves that double the cell, at the zone-boundary point q = (0, 1, 0), is 33 cm⁻¹, moving the atoms mostly along a, with 63% of its kinetic energy on Ba (32% on Ba1 and 31% on Ba2), 19% on O (12% on O3) and 18% on Ti. Under 40 cm⁻¹ the fit can be off by tens of cm⁻¹, and can hide a weak instability.", "A separate calculation of its harmonic spectrum, by frozen waves, found no imaginary mode at its own wavevectors."]}, "run_times": {"this_property": ["Drawing of randomly displaced supercells: 2 s on 4 vCPUs (AMD EPYC).", "r²SCAN single point, 70 runs: from 9 s (36 atoms, 3 k-points) to 31 s (48 atoms, 2×2×2 k-mesh) on 4 vCPUs (AMD EPYC), summing to 22 min.", "r²SCAN single point, 52 runs: from 7 s (60 atoms, 6 k-points) to 18 s (60 atoms, 2×2×2 k-mesh) on 16 vCPUs, summing to 10 min.", "r²SCAN DFPT permittivity and Born charges with their ground state (12 atoms, 96 k-points, further k-points of its own for the field's response): 16 s on 16 vCPUs (AMD EPYC).", "phono3py and FourPhonon, phonon Boltzmann transport with three-phonon scattering and randomly sampled four-phonon processes, after a fit of force constants to given forces (12 atoms, 588 three-phonon q-points): 3.4 min on 16 vCPUs (Intel Xeon).", "Together these used 5.2 vCPU-hours."]}}